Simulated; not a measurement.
{"formula": "Mg6Ge2Si", "space_group": "Immm", "property": "lattice thermal conductivity", "of": {"temperature_K": 600}, "method": {"name": "the phonons' Boltzmann equation with three-phonon, four-phonon and isotope scattering, and wave-like tunnelling between branches, on forces from r²SCAN", "program": "The DFT code, phono3py 4.13 and FourPhonon 1.3, with our own scripts for the force constants", "known_error": "In our test of r²SCAN near 300 K on 44 crystals that are bonded in three dimensions, it lay typically 13% above single crystals' measured values and 50% above polycrystals', and one in ten was off by a factor of 2."}, "notes": ["Ge and Si are ordered here on sites with like surroundings, over which a real sample may mix them at random. The conductivity is the ordered model's. Scattering by disorder is left out, so the disordered alloy's may be several times lower, above all where it mixes unlike masses.", "The conductivity is a mean over directions, for the perfect lattice as it is at 0 K, whether or not that survives to this temperature.", "The force constants were fitted to the forces in 132 randomly displaced supercells, with Born charges found by perturbation theory with r²SCAN.", "The strongest bonds set the cubic forces' share, which says little of a loosely held atom.", "The carriers' medians are weighted by the heat that each mode carries, and that of the free path needn't be the product of the other two. These medians follow whichever modes still carry the heat, so more scattering can raise them.", "Branches are counted from the lowest at each wavevector.", "The phonons' mesh has 1,170 wavevectors, and a listed mode's share of the heat is that of all its equivalent wavevectors together. The modes nearest Γ also stand for the longer waves that the mesh misses, so their shares, and those of the lowest frequencies, depend on the mesh.", "Tunnelling between branches is in the conductivity, and is left out of the shares of the heat and of the medians.", "An element's sites are numbered in the order in which the structure lists them.", "Wavevectors q are in the reciprocal axes of the conventional cell."], "caution": "The crystal's structure or ground state is in some doubt; see the notes after the results.", "values": {"conductivity_W_per_m_K": 3.3, "conductivity_by_axis_W_per_m_K": {"a": 3.5, "b": 3.4, "c": 3.1}, "isotopically_pure_conductivity_W_per_m_K": 3.4, "conductivity_in_100_nm_grains_W_per_m_K": 2.7, "conductivity_by_axis_within_one_100_nm_grain_W_per_m_K": {"a": 2.9, "b": 2.8, "c": 2.5}, "frequency_below_which_heat_is_carried_in_100_nm_grains_cm-1": {"50%": 95, "90%": 223}, "percent_of_heat_by_the_lowest_three_branches_in_100_nm_grains": 61, "lattice_thermal_diffusivity_mm2_per_s": 1.8, "isochoric_heat_capacity_MJ_per_m3_K": 1.89, "heat_carriers": {"median_free_path_nm": 13, "median_speed_km_per_s": 3.3, "median_lifetime_ps": 3.8, "percent_of_heat_capacity_that_carries_half_the_heat": 1.4}, "frequency_below_which_heat_is_carried_cm-1": {"50%": 81, "90%": 214}, "percent_of_heat_by_frequency_cm-1": {"0 to 25": 6, "25 to 50": 21, "50 to 75": 19, "75 to 100": 16, "100 to 125": 10, "125 to 150": 4, "150 to 175": 4, "175 to 200": 6, "200 to 225": 6, "225 to 250": 4, "over 250": 4}, "percent_of_heat_by_branch": {"1": 18, "2": 25, "3": 25, "4": 3, "5": 2, "6": 2, "7 to 27": 25}, "modes_that_carry_the_most_heat": [{"branch": 3, "at": "q = (1/13, 0, 1/5)", "equivalent_wavevectors": 4, "frequency_cm-1": 50, "speed_km_per_s": 6.4, "lifetime_ps": 15, "percent_of_heat": 2.3}, {"branch": 3, "at": "q = (0, 1/9, 0)", "equivalent_wavevectors": 2, "frequency_cm-1": 39, "speed_km_per_s": 6.5, "lifetime_ps": 20, "percent_of_heat": 2.1}, {"branch": 3, "at": "q = (1/13, 1/9, 1/5)", "equivalent_wavevectors": 8, "frequency_cm-1": 62, "speed_km_per_s": 6.0, "lifetime_ps": 7.5, "percent_of_heat": 1.9}, {"branch": 3, "at": "q = (0, 0, 1/5)", "equivalent_wavevectors": 2, "frequency_cm-1": 32, "speed_km_per_s": 6.4, "lifetime_ps": 22, "percent_of_heat": 1.8}, {"branch": 3, "at": "q = (1/13, 0, 0)", "equivalent_wavevectors": 2, "frequency_cm-1": 37, "speed_km_per_s": 6.3, "lifetime_ps": 18, "percent_of_heat": 1.7}, {"branch": 2, "at": "q = (1/13, 1/9, 1/5)", "equivalent_wavevectors": 8, "frequency_cm-1": 40, "speed_km_per_s": 4.0, "lifetime_ps": 15, "percent_of_heat": 1.7}, {"branch": 3, "at": "q = (0, 1/9, 1/5)", "equivalent_wavevectors": 4, "frequency_cm-1": 50, "speed_km_per_s": 6.4, "lifetime_ps": 9.8, "percent_of_heat": 1.6}, {"branch": 2, "at": "q = (1/13, 0, 0)", "equivalent_wavevectors": 2, "frequency_cm-1": 25, "speed_km_per_s": 4.2, "lifetime_ps": 36, "percent_of_heat": 1.6}], "heat_capacity_weighted_anharmonic_linewidth_percent_of_frequency": 2.8, "cubic_forces_at_classical_thermal_displacements_percent_of_harmonic": 27, "four_phonon_percent_of_heat_carrying_phonons_scattering": 11, "tunnelling_percent_of_conductivity": 11}, "structure": {"cell": {"a": 4.495, "b": 6.357, "c": 13.485}, "sites": [["Mg", "4g", 0, 0.2509, 0], ["Mg", "8l", 0, 0.2495, 0.3338], ["Ge", "4i", 0, 0, 0.1667], ["Si", "2c", 0.5, 0.5, 0]], "relaxed_in": "r²SCAN", "starting_structure": "a calculated one from the Materials Project"}, "ground_state": {"method": "r²SCAN", "program": "dft", "energy_above_hull_meV_per_atom": 0, "magnetic_order": "none"}, "notes_on_the_results": {"notes": ["The conductivity would be 13% higher without four-phonon scattering, and unchanged in the relaxation-time approximation.", "Our own correction for the longest sound waves, which phono3py's mesh samples poorly, gives 9% of the conductivity.", "The grains' walls are taken to scatter every phonon. The conductivity in grains includes 0.37 W/(m K) of tunnelling, which was calculated again with the walls' scattering added to the modes' widths. The values by axis within one grain include tunnelling.", "Tunnelling isn't calculated again for the mean values without four-phonon scattering and with one isotope of each element, but is held at 0.37 W/(m K).", "By the fitted force constants, the lowest optical mode at Γ is 121 cm⁻¹, moving the atoms mostly along a, with 84% of its kinetic energy on Ge and 16% on Mg (16% on Mg2); and the lowest mode of the waves that double the cell, at the zone-boundary point q = (0, 0, 1), is 85 cm⁻¹, moving the atoms mostly along a, with 72% of its kinetic energy on Ge and 28% on Mg (28% on Mg2). A mode can be low because its atoms are heavy, so these shares needn't show which atom is held most loosely.", "A separate calculation of its harmonic spectrum, by frozen waves, found no imaginary mode at its own wavevectors.", "The remaining notes are on the crystal's structure and ground state.", "In r²SCAN, a gap as narrow as this crystal's is often half the real one, or less."]}, "run_times": {"this_property": ["Drawing of randomly displaced supercells: 2 s on 4 vCPUs (AMD EPYC).", "r²SCAN single point, 136 runs: from 10 s (27 atoms, 24 k-points) to 42 s (45 atoms, 60 k-points) on 16 vCPUs (AMD EPYC), summing to 44 min.", "r²SCAN DFPT permittivity and Born charges with their ground state (9 atoms, 192 k-points, further k-points of its own for the field's response): 37 s on 16 vCPUs (AMD EPYC).", "phono3py and FourPhonon, phonon Boltzmann transport with three-phonon scattering and randomly sampled four-phonon processes, after a fit of force constants to given forces (9 atoms, 1,170 three-phonon q-points): 4.2 min on 16 vCPUs (AMD EPYC).", "Together these used 13 vCPU-hours."]}}